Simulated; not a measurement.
{"formula": "Sc5Sn2", "space_group": "C2/c", "property": "Mössbauer parameters", "of": {"nucleus": "119Sn"}, "method": {"name": "r²SCAN", "program": "dft", "known_error": "In our tests its isomer shifts missed 27 measured ones by 0.12 mm/s on average, and its splittings were typically a quarter off, and too large for tin(II)."}, "notes": ["The parameters are for atoms at rest. Velocities are for the γ ray of 23.87 keV. The splitting has the sign of eQVzz, for the excited level's tabulated quadrupole moment Q of −132 mb (Stone, IAEA, INDC(NDS)-0833, 2021).", "The hyperfine field rests on the calculated magnetic order, leaves out its orbital and dipolar parts, and isn't given as a value. At Sb in Pd₂MnSb it was 15% too large (Phys. Rev. C 13, OSTI 7362589).", "The isomer shift is against CaSnO₃ or SnO₂, from the density at the nucleus by a straight line that is fitted to the measured shifts of 27 sites. How well it ranks similar crystals hasn't been tested.", "Spin–orbit coupling is left out, which can move the gradients at and beside Sn. In our tests it moved some heavy elements' by next to nothing, and Bi's in Bi₂Se₃ by over half.", "The gradients are those of the magnetic state, whose order, uneven filling of the orbitals or slight distortion can give a site a gradient or an asymmetry that the structure's symmetry forbids."], "caution": "The crystal's structure or ground state is in some doubt; see the notes after the results.", "values": {"sites": {"Sn": {"isomer_shift_mm_per_s": 1.76, "quadrupole_splitting_mm_per_s": 0.78, "Vzz_1e21_V_per_m2": -9.35, "asymmetry": 0.18, "Vzz_axis": "at 41° to its shortest bond (to Sc)", "contact_hyperfine_field_T": null}}}, "structure": {"cell": {"a": 14.782, "b": 5.438, "c": 8.172, "beta": 96.24}, "sites": [["Sc", "4e", 0, 0.2359, 0.25], ["Sc", "8f", 0.1296, 0.1888, 0.9563], ["Sc", "8f", 0.2164, 0.351, 0.3147], ["Sn", "8f", 0.088, 0.3062, 0.5979]], "relaxed_in": "r²SCAN", "starting_structure": "a calculated one from the Alexandria database"}, "ground_state": {"method": "r²SCAN", "program": "dft", "energy_above_hull_meV_per_atom": 121, "magnetic_order": "ferromagnetic", "kind_of_order_is_decided_in_this_method": false}, "notes_on_the_results": {"notes": ["At Sn the calculation gives a contact hyperfine field of −8.9 T, counted as positive along the crystal's net spin moment.", "By Löwdin's projections, Sn's valence shell holds 1.44 s and 3.42 p electrons, of which the p orbital along the axis of Vzz holds 1.20 electrons, and the two across it 1.11 each on average. These counts move charge from anions to cations, so they compare only between sites with like neighbours, and to about 0.03 electron. In our tests an imbalance of under 0.2 electron followed the gradient poorly. In a few test crystals an s electron was worth about +3.6 mm/s of shift, and a p electron −0.4.", "The remaining notes are on the crystal's structure and ground state.", "The magnetic order is undecided, since the lowest states are too close to rank with confidence. DFT often gives a metal weak moments that the real one lacks, so this one's may not be real."]}, "run_times": {"this_property": ["r²SCAN single point with electric field gradients, 2 runs (14 atoms, spin-polarised): 62 s (576 k-points) and 69 s (288 k-points) on 16 vCPUs.", "r²SCAN single point (14 atoms, 288 k-points, spin-polarised): 1.8 min on 16 vCPUs (Intel Xeon).", "Together these used 64 vCPU-minutes."]}}